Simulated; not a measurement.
{"formula": "Hg0.371Cd0.629Te", "space_group": "F-43m", "property": "random alloy", "of": {"alloy": "Hg1-xCdxTe", "x": 0.629}, "method": {"name": "r²SCAN+rVV10 on a special quasirandom cell of 70 atoms, at 0 K and without the entropy of mixing; the gap is HSE06's without spin–orbit coupling, self-consistent on one k-point, plus what a dense mesh adds in the end members, and with degenerate band edges averaged", "program": "The DFT code, and icet 4.0 for the arrangement", "known_error": "In our tests on 14 alloys of tetrahedral semiconductors, the gap (with spin–orbit coupling, where that was calculated) was on average 0.2 eV narrower than the measured one (mostly at low temperature); outside the nitrides the bowing was on average 0.1 eV off, and usually too small; and six alloys' interaction parameters lay on average 0.03 eV from those fitted to phase diagrams, usually above."}, "notes": ["The gap with spin–orbit coupling is HSE06's, less the 0.26 eV that the coupling takes from the end members' gaps in r²SCAN+rVV10, in proportion.", "HgTe's gap counts as negative, since its bands are inverted.", "The distances are means over each shared site's 4 nearest atoms.", "The formation energy is relative to hcp Cd, solid Hg and trigonal Te.", "Our list of phases has no other structure of this formula, so none was compared."], "values": {"band_gap_eV": 0.92, "band_gap_with_spin_orbit_eV": 0.66, "gap_type": "direct", "valence_top_at": "Γ", "conduction_bottom_at": "Γ", "bowing_at_this_x_eV": 0.16, "end_members_gaps_in_this_structure_eV": {"HgTe": -0.09, "CdTe": 1.57}, "mixing_energy_meV_per_atom": 3.6, "interaction_parameter_eV_per_shared_site": 0.031, "formation_energy_eV_per_atom": -0.381, "density_g_per_cm3": 6.54, "volume_Å3_per_atom": 34.65, "volume_above_vegards_law_percent": -0.1, "mean_nearest_neighbour_distances_Å": {"Hg–Te": 2.83, "Cd–Te": 2.82}}, "structure": {"cell": {"a": 6.52}, "sites": [[{"Hg": 0.371, "Cd": 0.629}, "4a", 0, 0, 0], ["Te", "4c", 0.25, 0.25, 0.25]], "relaxed_in": "r²SCAN+rVV10", "starting_structure": "one between the relaxed HgTe and CdTe, both begun in the structure of HgTe, which is a measured one from the Crystallography Open Database"}, "ground_state": {"method": "r²SCAN+rVV10", "program": "dft", "energy_above_hull_meV_per_atom": 4}, "notes_on_the_results": {"notes": ["The structure is the supercell's average, in HgTe's symmetry, and the atoms lie up to 0.02 Å from its sites. A learned potential took the relaxation's first steps, and DFT finished it."]}, "run_times": {"this_property": ["r²SCAN+rVV10 single point, 8 runs (2 atoms): from 2 s (8×8×8 k-mesh) to 38 s (9×9×9 k-mesh, spin-polarised, light settings) on 4 vCPUs, summing to 88 s.", "r²SCAN+rVV10 relaxation, 3 runs (2 atoms): from 6 s (5×5×5 k-mesh, 5 steps) to 98 s (11×11×11 k-mesh, 7 steps) on 4 vCPUs, summing to 2.0 min.", "r²SCAN+rVV10 relaxation (70 atoms, 2×2×2 k-mesh, 4 steps): 7.7 min on 16 vCPUs (AMD EPYC).", "r²SCAN+rVV10 single point with band energies, 7 runs (2 atoms): from 2 s (5×5×5 k-mesh, bands at 2 k-points) to 19 s (9×9×9 k-mesh, bands at 108 k-points) on 4 vCPUs, summing to 51 s.", "r²SCAN+rVV10 single point with band energies (70 atoms, 1 k-point, bands at 1 k-point): 2.9 min on 16 vCPUs (Intel Xeon).", "r²SCAN+rVV10 single point with density of states (2 atoms, 2,000 k-points): 17 s on 4 vCPUs (Intel Xeon).", "r²SCAN+rVV10+SOC single point with density of states (2 atoms, 2,000 k-points): 9 s on 16 vCPUs (Intel Xeon).", "r²SCAN+rVV10+SOC single point with band energies, 3 runs (2 atoms): from 13 s (35 k-points, bands at 1 k-point) to 50 s (2,000 k-points, bands at 8 k-points) on 4 vCPUs (Intel Xeon), summing to 77 s.", "The learned potential PET-MAD, relaxations of the shaken end members, with the choice of their supercell (70 atoms): 30 s on 4 vCPUs (Intel Xeon).", "HSE06 single point with band energies, 4 runs (2 atoms, bands at 1 k-point): from 8 s to 21 s (both of those: 6×6×6 k-mesh) on 16 vCPUs, summing to 57 s.", "icet and the learned potential PET-MAD, search for a special quasirandom structure, and its relaxation to start DFT from (70 atoms): 13 s on 4 vCPUs (AMD EPYC).", "HSE06 single point with unfolded bands (70 atoms, 1 k-point, bands at 1 k-point): 11 min on 32 vCPUs (AMD EPYC).", "Together these used 9.2 vCPU-hours.", "Of these, the runs added for a random alloy's supercell used 9.1 vCPU-hours.", "Its runs, timed or not, include those on its pure end members."]}}